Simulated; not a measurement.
{"formula": "RuP", "space_group": "Pnma", "property": "relaxed structure and formation energy", "method": {"name": "r²SCAN", "program": "dft", "known_error": "On compounds other than oxides and halides in our tests, it missed measured formation enthalpies by 0.06 eV per atom and volumes by 1.6% on average. Its competing phases and elements may have used any of our builds. Put on one zero, their energies agreed within 0.13 meV per atom in nine of ten, but about one magnetic run in fifty ended in another state."}, "notes": ["A learned potential took the relaxation's first steps, and DFT finished it. No distortion of lower symmetry was looked for, except any that an order of spins or orbitals brings, so the crystal may be unstable against one.", "The hull is built from a list of measured and predicted phases of these elements, in the same method. Most of those were relaxed by a learned potential and then loosely by DFT, which in a few left the potential's cell as it was.", "In our tests the cohesive energies of 22 transition metals missed by 0.4 eV per atom on average, and a compound carries its elements' errors in proportion.", "The states at the Fermi level are averaged over about 0.1 eV.", "The formation energy is relative to hcp Ru and black P (measured enthalpies usually start from red P or else from white P, which lies higher).", "Our list of phases has no other structure of this formula, so none was compared."], "caution": "Some of these results are doubtful; see the notes after them.", "structure": {"cell": {"a": 5.527, "b": 3.187, "c": 6.121}, "sites": [["Ru", "4c", 0.0109, 0.25, 0.2068], ["P", "4c", 0.3101, 0.25, 0.9338]], "relaxed_in": "r²SCAN", "before_relaxation": {"source": "a calculated one from the Materials Project", "space_group": "Pnma", "cell": {"a": 5.533, "b": 3.185, "c": 6.131}, "sites": [["Ru", "4c", 0.0139, 0.25, 0.2071], ["P", "4c", 0.3103, 0.25, 0.9341]]}}, "values": {"formation_energy_eV_per_atom": -0.632, "energy_above_hull_meV_per_atom": 0, "cohesive_energy_eV_per_atom": 5.47, "band_gap_eV": 0.0, "states_at_fermi_level_per_eV_per_atom": 0.19, "unenhanced_sommerfeld_coefficient_mJ_per_K2_per_mol_of_atoms": 0.45, "density_g_per_cm3": 8.13, "volume_Å3_per_atom": 13.48, "magnetic_order": "antiferromagnetic", "kind_of_order_is_decided_in_this_method": true, "net_moment_μB_per_formula_unit": 0.0, "dimensions_of_bonding": 3, "is_polar": false, "nearest_neighbours_Å": {"Ru–P": 2.33}, "neighbours": {"Ru": "6 P at 2.33 to 2.54 Å and 6 Ru (2 at 2.81, 2 at 2.99 and 2 at 3.19 Å) [RuP₆ octahedron, angles 70 to 105°]", "P": "6 Ru at 2.33 to 2.54 Å and 2 P at 2.76 Å"}, "lowest_mixture_of_other_formulas": [{"formula": "Ru3P2", "space_group": "P-3m1", "share_of_atoms": 0.625, "formation_energy_eV_per_atom": -0.557, "structure_is_from": "Alexandria"}, {"formula": "RuP2", "space_group": "Pnnm", "share_of_atoms": 0.375, "formation_energy_eV_per_atom": -0.69, "structure_is_from": "the Materials Project"}], "energy_above_that_mixture_meV_per_atom": -25}, "measured": ["Measured: density 8.194 g/cm³ (x-ray)."], "notes_on_the_results": {"notes": ["Through its 6 P, Ru shares faces with 2 Ru, edges with 6 Ru, and corners with 12 Ru (Ru–P–Ru 122 to 136°).", "The relaxed crystal is itself among the listed phases, one from the Materials Project, and the Materials Project or the COD lists a sample in its space group.", "DFT often gives a metal weak moments that the real one lacks, so this one's may not be real.", "It has no gap, as the valence and conduction bands overlap, by at least 0.55 eV."]}, "run_times": {"relaxation_and_ground_state": ["r²SCAN single point, 15 runs: from 10 s (8 atoms, 384 k-points, light settings) to 29 s (8 atoms, 792 k-points, spin-polarised) on 4 vCPUs, summing to 4.6 min.", "r²SCAN single point, 2 runs (spin-polarised): 7 s (8 atoms, 792 k-points) and 30 s (16 atoms, 192 k-points, light settings) on 16 vCPUs (Intel Xeon).", "r²SCAN relaxation (8 atoms, 360 k-points, spin-polarised, 8 steps): 35 s on 4 vCPUs (Intel Xeon 6975P-C).", "r²SCAN relaxation (8 atoms, 792 k-points, spin-polarised, 5 steps): 31 s on 16 vCPUs (Intel Xeon).", "r²SCAN single point with band energies (8 atoms, 792 k-points, bands at 345 k-points, spin-polarised): 17 s on 16 vCPUs (AMD EPYC).", "r²SCAN single point with band energies, 3 runs (8 atoms, 792 k-points, spin-polarised): from 33 s (bands at 15 k-points) to 1.7 min (bands at 1,072 k-points) on 4 vCPUs, summing to 3.1 min.", "Together these used 56 vCPU-minutes."]}}